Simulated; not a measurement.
{"formula": "TiNb2Mo5", "space_group": "I4/mmm", "property": "relaxed structure and formation energy", "method": {"name": "r²SCAN", "program": "dft", "known_error": "On alloys and other crystals with few anions or none in our tests, it missed measured formation enthalpies by 0.05 eV per atom and volumes by 1.5% on average. Its competing phases and elements may have used any of our builds. Put on one zero, their energies agreed within 0.13 meV per atom in nine of ten, but about one magnetic run in fifty ended in another state."}, "notes": ["A learned potential took the relaxation's first steps, and DFT finished it. No distortion of lower symmetry was looked for, except any that an order of spins or orbitals brings, so the crystal may be unstable against one.", "The hull is built from a list of measured and predicted phases of these elements, in the same method. Most of those were relaxed by a learned potential and then loosely by DFT, which in a few left the potential's cell as it was.", "In our tests the cohesive energies of 22 transition metals missed by 0.4 eV per atom on average, and a compound carries its elements' errors in proportion.", "The states at the Fermi level are averaged over about 0.1 eV.", "A label such as Mo1 counts that element's sites, in the structure's order.", "The formation energy is relative to ω-Ti (lower in r²SCAN than its usual form), bcc Nb and bcc Mo.", "Our list of phases has no other structure of this formula, so none was compared."], "structure": {"cell": {"a": 6.364, "c": 6.368}, "sites": [["Ti", "2a", 0, 0, 0], ["Nb", "4c", 0, 0.5, 0], ["Mo", "2b", 0, 0, 0.5], ["Mo", "8f", 0.25, 0.25, 0.25]], "relaxed_in": "r²SCAN", "before_relaxation": {"source": "a calculated one from the Alexandria database", "space_group": "I4/mmm", "cell": {"a": 6.392, "c": 6.403}, "sites": [["Ti", "2a", 0, 0, 0], ["Nb", "4c", 0, 0.5, 0], ["Mo", "2b", 0, 0, 0.5], ["Mo", "8f", 0.25, 0.25, 0.25]]}}, "values": {"formation_energy_eV_per_atom": -0.101, "energy_above_hull_meV_per_atom": 39, "cohesive_energy_eV_per_atom": 5.81, "band_gap_eV": 0.0, "states_at_fermi_level_per_eV_per_atom": 0.67, "unenhanced_sommerfeld_coefficient_mJ_per_K2_per_mol_of_atoms": 1.59, "density_g_per_cm3": 9.19, "volume_Å3_per_atom": 16.12, "magnetic_order": "none", "dimensions_of_bonding": 3, "is_polar": false, "nearest_neighbours_Å": {"Mo–Mo": 2.76, "Nb–Mo": 2.76, "Ti–Mo": 2.76}, "neighbours": {"Ti": "10 Mo (8 at 2.76 and 2 at 3.18 Å) and 4 Nb at 3.18 Å", "Nb": "10 Mo (8 at 2.76 and 2 at 3.18 Å), 2 Ti at 3.18 Å and 2 Nb at 3.18 Å", "Mo1": "8 Mo at 2.76 Å, 4 Nb at 3.18 Å and 2 Ti at 3.18 Å", "Mo2": "2 Ti at 2.76 Å, 8 Mo (2 at 2.76 and 6 at 3.18 Å) and 4 Nb at 2.76 Å"}, "lowest_mixture_of_other_formulas": [{"formula": "TiNbMo4", "space_group": "Cmmm", "share_of_atoms": 0.75, "formation_energy_eV_per_atom": -0.143, "structure_is_from": "Alexandria"}, {"formula": "NbMo", "space_group": "Pm-3m", "share_of_atoms": 0.25, "formation_energy_eV_per_atom": -0.13, "structure_is_from": "OQMD"}], "energy_above_that_mixture_meV_per_atom": 39}, "notes_on_the_results": {"notes": ["No lower state came from starting with parallel spins."]}, "run_times": {"relaxation_and_ground_state": ["The learned potential PET-MAD, first guess at the structure, which DFT may not use (8 atoms): 11 s on 4 vCPUs (Intel Xeon).", "r²SCAN single point, 5 runs (8 atoms): from 6 s (256 k-points, light settings) to 22 s (256 k-points, spin-polarised, light settings) on 4 vCPUs, summing to 54 s.", "r²SCAN relaxation (8 atoms, 256 k-points, 5 steps): 23 s on 4 vCPUs (Intel Xeon).", "r²SCAN single point with band energies (8 atoms, 7×7×7 k-mesh, bands at 163 k-points): 19 s on 4 vCPUs (AMD EPYC).", "Together these used 7.1 vCPU-minutes."]}}